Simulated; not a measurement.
{"material": "Pd(001) on MoO₂(100) (tugarinovite structure)", "family": "metal films on metallic oxides", "design": {"metal": "Pd(001)", "substrate": "MoO2(100)"}, "interface": "Pd(001) on MoO₂(100) (tugarinovite structure)", "metal_structure": "fcc", "model": "A clean film on a clean face, at 0 K. It is strained to a common cell with at least six of its atoms to a layer, and never to a smaller one or a multiple of that, even where the two lattices match, so it usually meets the face at many different sites. The work of adhesion is the work to part them, or twice the metal's surface energy if that is less. The contact angle follows from it by the Young–Dupré equation.", "method": "r²SCAN+rVV10 with PAW at 450 eV, in the DFT code. The learned potential PET-MAD searched for the face's reconstruction and the film's placing, and DFT relaxed the lowest that it found, with the ceramic's lower half held and the film's outer layers rigid. There is no dipole correction. Each material's crystal and surface energy, and an insulator's band edges, were calculated once beforehand, and aren't among this design's timed runs.", "check_against_measurements": {"summary": "No measurement of wetting was found for these crystals, so the values are unchecked. On insulating oxides and halides, the same method's changes were 0.73 J/m² off, against 0.84 for predicting none.", "properties": {}}, "known_limit": "The work to part is the strained film's, while the metal's surface energy is the unstrained one. The contact angle, the cap on the work of adhesion and any interface energy therefore mix the two, and may be biased where the strain changes the film's area by over 5%, as it does in this cell. The size of that bias wasn't calculated. There is no Hubbard U, and no spin unless the metal is a magnet, so the oxide's metal ions at the cut face may be poorly described.", "work_of_adhesion_J_per_m2": 1.81, "work_to_part_J_per_m2": 1.81, "work_to_part_before_sides_relax_J_per_m2": 2.23, "work_to_part_by_PET_MAD_J_per_m2": 1.35, "contact_angle_degrees": 98, "metal_surface_energy_J_per_m2": 2.1, "ceramic_surface_energy_mean_of_both_faces_J_per_m2": 1.7, "first_layer_above_highest_ceramic_atom_angstrom": 1.74, "first_layer_to_nearest_ceramic_atom": {"Pd–O": {"least_angstrom": 2.04, "mean_angstrom": 2.34}, "Pd–Mo": {"least_angstrom": 2.64, "mean_angstrom": 2.85}}, "in_the_top_angstrom_of_a_cell_of_the_bare_face": "2 O and 2 Mo", "area_angstrom2": 82.1, "film_principal_strains": [0.0605, 0.0221], "angle_as_laid_between_film_shortest_in_plane_bond_and_face_shortest_repeat_degrees": 0.0, "k_mesh": [5, 2, 1], "crystals": ["MoO₂ is indexed in P21/c, with a = 5.522 Å, b = 4.864 Å, c = 5.625 Å, β = 120.2°, as DFT relaxed it. It started from the Materials Project's entry mp-559140, which PET-MAD relaxed first."], "structure_relaxed_by_PET_MAD": {"cell_angstrom": [[0.0, 5.625, 0.0], [-14.591, 0.0, 0.0], [0.0, 0.0, 26.804]], "elements": ["O", "O", "O", "O", "O", "O", "Mo", "Mo", "Mo", "Mo", "Mo", "Mo", "O", "O", "O", "O", "O", "O", "O", "O", "O", "O", "O", "O", "Mo", "Mo", "Mo", "Mo", "Mo", "Mo", "O", "O", "O", "O", "O", "O", "O", "O", "O", "O", "O", "O", "Mo", "Mo", "Mo", "Mo", "Mo", "Mo", "O", "O", "O", "O", "O", "O", "O", "O", "O", "O", "O", "O", "Mo", "Mo", "Mo", "Mo", "Mo", "Mo", "O", "O", "O", "O", "O", "O", "Pd", "Pd", "Pd", "Pd", "Pd", "Pd", "Pd", "Pd", "Pd", "Pd", "Pd", "Pd", "Pd", "Pd", "Pd", "Pd", "Pd", "Pd", "Pd", "Pd", "Pd", "Pd", "Pd", "Pd", "Pd", "Pd", "Pd", "Pd", "Pd", "Pd", "Pd", "Pd", "Pd", "Pd", "Pd", "Pd", "Pd", "Pd", "Pd", "Pd"], "positions_angstrom": [[-8.379, 2.103, 5.5], [-3.515, 2.103, 5.5], [-13.243, 2.103, 5.5], [-8.644, 4.915, 5.5], [-3.781, 4.915, 5.5], [-13.508, 4.915, 5.5], [-7.446, 3.724, 6.249], [-2.582, 3.724, 6.249], [-12.31, 3.724, 6.249], [-9.577, 0.911, 6.249], [-4.713, 0.911, 6.249], [-14.44, 0.911, 6.249], [-5.938, 2.448, 6.699], [-1.074, 2.448, 6.699], [-10.801, 2.448, 6.699], [-6.222, 5.261, 6.699], [-1.358, 5.261, 6.699], [-11.085, 5.261, 6.699], [-8.358, 3.286, 7.858], [-3.494, 3.286, 7.858], [-13.221, 3.286, 7.858], [-8.666, 0.473, 7.859], [-3.802, 0.473, 7.859], [-13.53, 0.473, 7.859], [-7.222, 4.856, 8.401], [-2.358, 4.856, 8.401], [-12.085, 4.856, 8.401], [-4.938, 2.043, 8.402], [-0.074, 2.043, 8.402], [-9.802, 2.043, 8.402], [-5.816, 3.716, 9.159], [-0.953, 3.716, 9.159], [-10.68, 3.716, 9.159], [-6.343, 0.904, 9.159], [-1.479, 0.904, 9.159], [-11.207, 0.904, 9.159], [-8.242, 4.87, 10.219], [-3.378, 4.884, 10.212], [-13.107, 4.885, 10.213], [-8.784, 2.058, 10.216], [-3.919, 2.073, 10.21], [-13.65, 2.072, 10.208], [-7.331, 0.946, 11.004], [-2.468, 0.962, 11.007], [-12.213, 0.976, 11.009], [-9.694, 3.76, 11.002], [-4.812, 3.789, 11.008], [-14.556, 3.776, 11.005], [-5.892, 5.364, 11.527], [-1.019, 5.365, 11.512], [-10.767, 5.359, 11.528], [-6.261, 2.547, 11.527], [-1.418, 2.554, 11.51], [-11.136, 2.554, 11.523], [-8.301, 0.498, 12.674], [-3.457, 0.493, 12.61], [-13.184, 0.508, 12.624], [-8.728, 3.311, 12.677], [-3.842, 3.321, 12.626], [-13.571, 3.304, 12.612], [-7.233, 2.155, 13.216], [-2.398, 2.143, 13.272], [-12.117, 2.154, 13.288], [-4.908, 4.965, 13.286], [-0.035, 4.955, 13.272], [-9.792, 4.968, 13.214], [-5.813, 0.983, 13.899], [-1.005, 0.932, 13.766], [-10.714, 0.97, 13.782], [-6.308, 3.779, 13.787], [-1.427, 3.743, 13.769], [-11.215, 3.796, 13.902], [-15.789, 4.129, 15.786], [-13.005, 4.224, 15.483], [-9.892, 4.097, 15.706], [-7.141, 4.108, 15.691], [-18.658, 4.208, 15.646], [-15.829, 6.94, 15.783], [-12.96, 7.019, 15.648], [-9.89, 6.916, 15.692], [-7.136, 6.91, 15.706], [-18.612, 7.036, 15.485], [-17.3, 5.519, 17.559], [-14.316, 5.494, 17.544], [-11.471, 5.511, 17.488], [-8.516, 5.459, 17.56], [-5.566, 5.528, 17.497], [-17.304, 2.681, 17.543], [-14.32, 2.706, 17.559], [-11.462, 2.715, 17.498], [-8.515, 2.646, 17.56], [-5.558, 2.699, 17.486], [-15.811, 4.085, 19.358], [-12.893, 4.085, 19.358], [-9.974, 4.085, 19.358], [-7.056, 4.085, 19.358], [-18.729, 4.085, 19.358], [-15.811, 6.898, 19.358], [-12.893, 6.898, 19.358], [-9.974, 6.898, 19.358], [-7.056, 6.898, 19.358], [-18.729, 6.898, 19.358], [-17.27, 5.492, 21.304], [-14.352, 5.492, 21.304], [-11.434, 5.492, 21.304], [-8.515, 5.492, 21.304], [-5.597, 5.492, 21.304], [-17.27, 2.679, 21.304], [-14.352, 2.679, 21.304], [-11.434, 2.679, 21.304], [-8.515, 2.679, 21.304], [-5.597, 2.679, 21.304]]}, "structure_relaxed_by_DFT": {"cell_angstrom": [[0.0, 5.625, 0.0], [-14.591, 0.0, 0.0], [0.0, 0.0, 26.804]], "elements": ["O", "O", "O", "O", "O", "O", "Mo", "Mo", "Mo", "Mo", "Mo", "Mo", "O", "O", "O", "O", "O", "O", "O", "O", "O", "O", "O", "O", "Mo", "Mo", "Mo", "Mo", "Mo", "Mo", "O", "O", "O", "O", "O", "O", "O", "O", "O", "O", "O", "O", "Mo", "Mo", "Mo", "Mo", "Mo", "Mo", "O", "O", "O", "O", "O", "O", "O", "O", "O", "O", "O", "O", "Mo", "Mo", "Mo", "Mo", "Mo", "Mo", "O", "O", "O", "O", "O", "O", "Pd", "Pd", "Pd", "Pd", "Pd", "Pd", "Pd", "Pd", "Pd", "Pd", "Pd", "Pd", "Pd", "Pd", "Pd", "Pd", "Pd", "Pd", "Pd", "Pd", "Pd", "Pd", "Pd", "Pd", "Pd", "Pd", "Pd", "Pd", "Pd", "Pd", "Pd", "Pd", "Pd", "Pd", "Pd", "Pd", "Pd", "Pd", "Pd", "Pd"], "positions_angstrom": [[-8.379, 2.103, 5.5], [-3.515, 2.103, 5.5], [-13.243, 2.103, 5.5], [-8.644, 4.915, 5.5], [-3.781, 4.915, 5.5], [-13.508, 4.915, 5.5], [-7.446, 3.724, 6.249], [-2.582, 3.724, 6.249], [-12.31, 3.724, 6.249], [-9.577, 0.911, 6.249], [-4.713, 0.911, 6.249], [-14.44, 0.911, 6.249], [-5.938, 2.448, 6.699], [-1.074, 2.448, 6.699], [-10.801, 2.448, 6.699], [-6.222, 5.261, 6.699], [-1.358, 5.261, 6.699], [-11.085, 5.261, 6.699], [-8.358, 3.286, 7.858], [-3.494, 3.286, 7.858], [-13.221, 3.286, 7.858], [-8.666, 0.473, 7.859], [-3.802, 0.473, 7.859], [-13.53, 0.473, 7.859], [-7.222, 4.856, 8.401], [-2.358, 4.856, 8.401], [-12.085, 4.856, 8.401], [-4.938, 2.043, 8.402], [-0.074, 2.043, 8.402], [-9.802, 2.043, 8.402], [-5.816, 3.716, 9.159], [-0.953, 3.716, 9.159], [-10.68, 3.716, 9.159], [-6.343, 0.904, 9.159], [-1.479, 0.904, 9.159], [-11.207, 0.904, 9.159], [-8.228, 4.871, 10.214], [-3.371, 4.876, 10.207], [-13.096, 4.88, 10.205], [-8.796, 2.059, 10.214], [-3.928, 2.068, 10.205], [-13.653, 2.064, 10.208], [-7.331, 0.939, 10.986], [-2.475, 0.952, 10.976], [-12.211, 0.965, 10.993], [-9.694, 3.752, 10.986], [-4.813, 3.778, 10.993], [-14.549, 3.765, 10.976], [-5.893, 5.352, 11.527], [-1.023, 5.357, 11.494], [-10.772, 5.348, 11.508], [-6.252, 2.535, 11.508], [-1.41, 2.544, 11.494], [-11.131, 2.54, 11.527], [-8.318, 0.497, 12.647], [-3.476, 0.505, 12.605], [-13.196, 0.518, 12.625], [-8.707, 3.309, 12.647], [-3.829, 3.33, 12.625], [-13.549, 3.318, 12.605], [-7.238, 2.134, 13.166], [-2.394, 2.105, 13.198], [-12.112, 2.125, 13.25], [-4.913, 4.937, 13.249], [-0.039, 4.917, 13.198], [-9.787, 4.946, 13.166], [-5.812, 0.99, 13.887], [-0.994, 0.938, 13.733], [-10.705, 0.968, 13.771], [-6.32, 3.781, 13.772], [-1.439, 3.751, 13.732], [-11.212, 3.802, 13.886], [-15.805, 4.145, 15.718], [-12.988, 4.193, 15.476], [-9.901, 4.06, 15.666], [-7.158, 4.082, 15.648], [-18.672, 4.18, 15.64], [-15.819, 6.957, 15.718], [-12.949, 6.992, 15.639], [-9.871, 6.894, 15.648], [-7.129, 6.873, 15.666], [-18.634, 7.005, 15.475], [-17.282, 5.526, 17.51], [-14.337, 5.486, 17.498], [-11.457, 5.504, 17.44], [-8.512, 5.455, 17.518], [-5.574, 5.513, 17.458], [-17.284, 2.673, 17.498], [-14.339, 2.714, 17.509], [-11.456, 2.7, 17.458], [-8.518, 2.643, 17.518], [-5.573, 2.691, 17.44], [-15.811, 4.082, 19.284], [-12.892, 4.082, 19.284], [-9.974, 4.082, 19.284], [-7.056, 4.082, 19.284], [-18.729, 4.082, 19.284], [-15.811, 6.894, 19.284], [-12.892, 6.894, 19.284], [-9.974, 6.894, 19.284], [-7.056, 6.894, 19.284], [-18.729, 6.894, 19.284], [-17.27, 5.488, 21.23], [-14.352, 5.488, 21.23], [-11.433, 5.488, 21.23], [-8.515, 5.488, 21.23], [-5.597, 5.488, 21.23], [-17.27, 2.676, 21.23], [-14.352, 2.676, 21.23], [-11.433, 2.676, 21.23], [-8.515, 2.676, 21.23], [-5.597, 2.676, 21.23]]}, "run_times": ["search of a film's placings with PET-MAD (112 atoms): 54 s on 16 vCPUs (Intel Xeon).", "r²SCAN+rVV10 relaxation of a slab, 5 runs (40 to 112 atoms): 25 to 490 s each on 16 vCPUs (AMD EPYC, Intel Xeon)."]}